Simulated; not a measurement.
{"formula": "LaAu2F8", "space_group": "I422", "property": "lattice thermal conductivity", "of": {"temperature_K": 300}, "method": {"name": "harmonic phonons by finite displacements in r²SCAN", "program": "Our DFT code for the forces and phonopy 4.13 for the interpolation, with our own scripts for the force constants and sums", "known_error": "In our tests of r²SCAN, 11 of 136 crystals with a measured structure had an imaginary mode, and in 7 crystals whose lowest mode was at 20i to 73i cm⁻¹, VASP's lay within 9 cm⁻¹ of it."}, "notes": ["The electrons are smeared by 0.15 eV, which weakens any anomaly that comes from the Fermi surface.", "The k-points can move a metal's low modes far: in our tests a denser mesh raised one by half in one metal, and made a large imaginary one real in another.", "The spectrum is that of this magnetic state, and weak moments that the real metal lacks could hide an instability.", "Wavevectors q are in the reciprocal axes of the conventional cell.", "The values leave out spin–orbit coupling.", "The remaining notes are on the crystal's structure and ground state.", "Without a U, r²SCAN can turn an insulating oxide or halide with moments into a metal.", "r²SCAN can give a metal moments that are too large, or that the real one lacks, and can choose the wrong order."], "caution": "Some of these results are doubtful; see the notes after them.", "values": {"conductivity_W_per_m_K": null}, "structure": {"cell": {"a": 5.736, "c": 11.115}, "sites": [["La", "2a", 0, 0, 0], ["Au", "4d", 0, 0.5, 0.25], ["F", "16k", 0.1635, 0.3124, 0.8781]], "relaxed_in": "r²SCAN", "starting_structure": "a calculated one from the Alexandria database"}, "ground_state": {"method": "r²SCAN", "program": "our DFT code", "energy_above_hull_meV_per_atom": 95, "magnetic_order": "ferromagnetic", "kind_of_order_is_decided_in_this_method": false}, "notes_on_the_results": {"notes": ["No conductivity was calculated, since the Boltzmann equation needs every phonon to be real.", "The imaginary modes weren't calculated again with more k-points, although too few can make one where the bands are steep.", "There are imaginary modes at 4 of the 4 wavevectors that were calculated. The lowest calculated mode is 309i cm⁻¹ at the zone-boundary point q = (0, 0, 1). It has 100% of its kinetic energy on F. F moves furthest. So in r²SCAN the crystal would distort at 0 K, but that functional can invent such a mode in a magnetic metal. In our test it gave a stable ferromagnet (hcp Co) a mode of about 250i cm⁻¹ in two codes, where PBEsol has a real one at 266 cm⁻¹.", "The remaining notes are on the crystal's structure and ground state.", "The magnetic order is undecided, since the lowest states are too close to rank with confidence.", "The ground state's Fermi level lies about 0.3 eV above a gap of about 1.6 eV, with 1 electron between them for every 11 atoms, and about 0.2 eV below a gap of about 0.4 eV, with 1 hole between them for every 11 atoms."]}, "run_times": {"this_property": ["Our DFT code, r²SCAN single point, 42 runs (spin-polarised): from 26 s (11 atoms, 8×8×8 k-mesh) to 3.9 min (22 atoms, 256 k-points) on 16 vCPUs, summing to 89 min.", "phonopy, phonon spectrum and thermal properties from given force constants (11 atoms): 2 s on 4 vCPUs (AMD EPYC).", "phonopy, phonon density of states from given force constants (11 atoms): 2 s on 4 vCPUs (AMD EPYC).", "Together these used 24 vCPU-hours."]}}